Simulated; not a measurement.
{"formula": "GaTc3O12", "space_group": "R3c", "property": "refractive index and optical absorption", "method": {"name": "r²SCAN by independent particles, moved to HSE06's gap, without excitons, local fields, phonons or spin–orbit coupling", "program": "dft", "known_error": "In our tests on 54 crystals with direct gaps over 1.2 eV, it missed the refractive index measured below the gap by 3% on average, while Abbe numbers were about a quarter too high, and absorption near the edge was often only half the measured."}, "notes": ["The onsets share the error of HSE06's gap. In our tests on 35 oxides of early transition metals to which it gave over 4 eV, HSE06's gap was always wider than the measured one, mostly an edge of absorption, by 1.0 eV on average.", "Coordinates of k are in the reciprocal axes of the conventional cell.", "The remaining notes are on the crystal's structure and ground state.", "The gap in r²SCAN is typically 20 to 30% too narrow, by our tests."], "values": {"refractive_index_at_long_wavelengths": 1.94, "electronic_permittivity": 3.76, "refractive_index_at_589_nm": 2.0, "refractive_index_at_589_nm_by_polarisation": {"across c": 2.02, "along c": 1.97}, "birefringence_at_long_wavelengths": 0.042, "birefringence_at_589_nm": 0.047, "abbe_number": 20, "onset_of_direct_absorption_at_1_per_μm_eV": 4.8, "onset_above_band_gap_eV": 0.02, "onset_of_direct_absorption_at_10_per_μm_eV": 4.87, "direct_absorption_at_589_nm_per_μm": 0, "efficiency_of_an_ideal_solar_cell_0.5_μm_thick_by_direct_absorption_percent": 0.0}, "structure": {"cell": {"a": 8.455, "c": 27.236}, "sites": [["Ga", "6a", 0, 0, 0], ["Tc", "18b", 0.0124, 0.3052, 0.0901], ["O", "18b", 0.078, 0.218, 0.0403], ["O", "18b", 0.1741, 0.419, 0.4025], ["O", "18b", 0.194, 0.3948, 0.2918], ["O", "18b", 0.2041, 0.4528, 0.1248]], "relaxed_in": "r²SCAN", "starting_structure": "a guess, made by putting other elements into another crystal's structure, and relaxing or resizing it with learned potentials"}, "ground_state": {"method": "r²SCAN", "program": "dft", "energy_above_hull_meV_per_atom": 0, "magnetic_order": "none"}, "notes_on_the_results": {"notes": ["Every transition is moved up by 1.04 eV, which makes the least direct gap 4.78 eV, as in HSE06. That is also its band gap.", "The transition across r²SCAN's least direct gap, at the zone-boundary point k = (0, 0.5, 1), is forbidden or nearly so: its Kane energy 2|p|²/m is under 0.01 eV. The first transition at that point whose mean Kane energy is 1 eV or more lies 0.37 eV higher. But absorption is strong just above that gap, so the transition across the least direct gap doesn't describe the edge.", "The polarisations' onsets lie close together: their spread, from where one reaches 1 per μm to where all do, is 0.01 eV.", "Up to 12 eV, the mean ε₂, smoothed by 0.1 eV, has 5 peaks, of which the lowest in energy and the most prominent are 8.8 at 5.3 eV, 4.6 at 7.8 eV, 5.0 at 8.8 eV and 2.8 at 11.4 eV."]}, "run_times": {"this_property": ["HSE06 single point with band energies (32 atoms, 16 k-points, bands at 2 k-points): 79 s on 16 vCPUs (Intel Xeon).", "r²SCAN single point with independent-particle optics (32 atoms, 36 k-points, 272 bands, k·p interpolation between the k-points): 2.7 min on 4 vCPUs (Intel Xeon).", "r²SCAN single point with independent-particle optics (32 atoms, 36 k-points, 1 k-point for the optics, 91 empty bands): 83 s on 4 vCPUs (Intel Xeon).", "Together these used 37 vCPU-minutes."]}}